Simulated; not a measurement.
{"formula": "Pt6AlGe", "space_group": "I-42m", "property": "plasma frequency and Fermi velocity", "method": {"name": "r²SCAN", "program": "The DFT code and BoltzTraP2 26.3.1", "known_error": "In our tests on 28 metals, its plasma frequencies missed the measured ones by 13% in the median and were mostly too high, most of all in the magnets Fe and FeSn, at 1.7 and 2.6 times the measured."}, "notes": ["BoltzTraP2 interpolated the bands from 163 irreducible k-points. The sums over the Fermi surface are at 300 K, without spin–orbit coupling. The plasma frequency is Drude's, unscreened. All electrons are taken to have one mean free path λ, which isn't calculated. Correlations that make electrons heavier are left out."], "caution": "The crystal's structure or ground state is in some doubt; see the notes after the results.", "values": {"plasma_frequency_eV": 3.32, "rms_fermi_velocity_1e5_m_per_s": 3.5, "resistivity_times_mean_free_path_1e-16_ohm_m2": 16.9, "lowest_plasma_frequency_eV": 3.03, "highest_plasma_frequency_eV": 3.45, "resistivity_times_mean_free_path_along_best_axis_1e-16_ohm_m2": 15.5, "resistivity_times_mean_free_path_along_worst_axis_1e-16_ohm_m2": 20.4}, "structure": {"cell": {"a": 5.499, "c": 7.947}, "sites": [["Pt", "4c", 0, 0.5, 0], ["Pt", "8i", 0.1976, 0.1976, 0.2546], ["Al", "2a", 0, 0, 0], ["Ge", "2b", 0, 0, 0.5]], "relaxed_in": "r²SCAN", "starting_structure": "a calculated one, made by putting other elements into a structure from the Materials Project or the Crystallography Open Database and relaxing it with the learned potential PET-OMat"}, "ground_state": {"method": "r²SCAN", "program": "dft", "energy_above_hull_meV_per_atom": 10, "magnetic_order": "none"}, "notes_on_the_results": {"notes": ["The plasma frequency is 3.45 eV in the ab plane and 3.03 along c, with a root mean square of 3.32. On their own k-mesh, these sums have 0.52 states per eV and atom at the Fermi level.", "The resistivity times λ is 15.5 × 10⁻¹⁶ Ω m² in the ab plane and 20.4 along c, with a harmonic mean of 16.9.", "The remaining notes are on the crystal's structure and ground state.", "Learned potentials relaxed some other structures of this formula and put them higher, and DFT didn't calculate them, so one may still be lower."]}, "run_times": {"this_property": ["r²SCAN single point with band energies, 2 runs (8 atoms, 7×7×7 k-mesh): 17 s (bands at 66 k-points) and 26 s (bands at 163 k-points) on 4 vCPUs (AMD EPYC).", "r²SCAN single point with band energies (8 atoms, 7×7×7 k-mesh, bands at 320 k-points): 13 s on 16 vCPUs (AMD EPYC).", "BoltzTraP2, band interpolation and Boltzmann transport, 2 runs (8 atoms): 4 s (5 bands, 163 irreducible k-points) and 5 s (4 bands, 66 irreducible k-points) on 4 vCPUs (AMD EPYC).", "Together these used 6.9 vCPU-minutes."]}}